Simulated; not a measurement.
{"formula": "PdSCl4", "space_group": "C2/c", "property": "relaxed structure and formation energy", "method": {"name": "r²SCAN+rVV10", "program": "dft", "known_error": "On crystals of molecules or chains in our tests, it missed measured formation enthalpies by 0.07 eV per atom and volumes by 3% on average. Its competing phases and elements may have used any of our builds. Put on one zero, their energies agreed within 0.13 meV per atom in nine of ten, but about one magnetic run in fifty ended in another state."}, "notes": ["The hull is built from a list of measured and predicted phases of these elements, in the same method. Most of those were relaxed by a learned potential and then loosely by DFT, which in a few left the potential's cell as it was.", "In our tests the cohesive energies of 22 transition metals missed by 0.4 eV per atom on average, and a compound carries its elements' errors in proportion.", "A label such as Cl1 counts that element's sites, in the structure's order.", "Our list of phases has no other structure of this formula, so none was compared."], "caution": "Some of these results are doubtful; see the notes after them.", "values": {"formation_energy_eV_per_atom": -0.375, "energy_above_hull_meV_per_atom": 155, "cohesive_energy_eV_per_atom": 2.5, "band_gap_eV": 0.33, "gap_is_direct": false, "least_direct_gap_eV": 0.38, "density_g_per_cm3": 2.03, "volume_Å3_per_atom": 38.27, "magnetic_order": "none", "dimensions_of_bonding": 1, "is_polar": false, "nearest_neighbours_Å": {"S–Cl": 2.03, "Pd–Cl": 2.31}, "neighbours": {"Pd": "4 Cl at 2.31 Å [PdCl₄ square, angles 86 to 94°]", "S": "2 Cl at 2.03 Å (104° apart)", "Cl1": "1 S at 2.03 Å", "Cl2": "2 Pd at 2.31 Å (94° apart)"}, "shortest_distances_of_other_pairs_Å": {"Pd–Pd": 3.37}, "lowest_mixture_of_other_formulas": [{"formula": "PdCl3", "space_group": "C2/c", "share_of_atoms": 0.667, "formation_energy_eV_per_atom": -0.661, "structure_is_by_analogy": true}, {"formula": "S2Cl2", "space_group": "Fdd2", "share_of_atoms": 0.333, "formation_energy_eV_per_atom": -0.269, "structure_is_from": "the Materials Project"}], "energy_above_that_mixture_meV_per_atom": 155}, "structure": {"cell": {"a": 6.56, "b": 21.433, "c": 6.738, "beta": 104.24}, "sites": [["Pd", "4e", 0, -0.0002, 0.25], ["S", "4e", 0, 0.3837, 0.25], ["Cl", "8f", 0.224, 0.3253, 0.4094], ["Cl", "8f", 0.2485, 0.0034, 0.0598]], "relaxed_in": "r²SCAN+rVV10", "before_relaxation": {"source": "a calculated one from the Alexandria database", "space_group": "C2/c", "cell": {"a": 7.42, "b": 22.43, "c": 6.82, "beta": 109.33}, "sites": [["Pd", "4e", 0, 0.0004, 0.25], ["S", "4e", 0, 0.3787, 0.25], ["Cl", "8f", 0.2247, 0.3229, 0.3697], ["Cl", "8f", 0.2269, 0.0014, 0.0818]]}}, "notes_on_the_results": {"notes": ["DFT reaches this structure both by itself and after a learned potential has taken the relaxation's first steps. No distortion of lower symmetry was looked for, except any that an order of spins or orbitals brings, so the crystal may be unstable against one.", "With a gap as narrow as this crystal's, r²SCAN+rVV10 can put the wrong valley lowest, as it does in Ge.", "Through its 4 Cl, Pd shares edges with 2 Pd. That count leaves out S.", "The strongest bonds, judged by their lengths, form chains and separate SCl₂ groups, and the shortest contact between those is S–Cl at 3.15 Å.", "The formation energy is relative to fcc Pd (ferromagnetic in r²SCAN+rVV10, unlike the real metal; the moments lower that metal by about 10 meV per Pd atom), orthorhombic S₈ and Cl₂ molecules.", "No moments survive from a start with parallel spins.", "The band gap is indirect, from Γ to a point near k = (0.4, 1, −0.5). The least direct gap lies at a point near k = (0.4, 1, −0.5). Here k is in the reciprocal axes of the conventional cell.", "In r²SCAN+rVV10, a gap as narrow as this crystal's is often half the real one, or less."]}, "run_times": {"relaxation_and_ground_state": ["The learned potential PET-MAD, first guess at the structure, which DFT may not use (12 atoms): 18 s on 4 vCPUs (AMD EPYC).", "r²SCAN+rVV10 single point, 4 runs (12 atoms): from 6 s (36 k-points, spin-polarised) to 12 s (96 k-points) on 16 vCPUs (Intel Xeon), summing to 37 s.", "r²SCAN+rVV10 single point, 2 runs (12 atoms): 6 s (36 k-points, light settings) and 22 s (18 k-points, spin-polarised) on 4 vCPUs.", "r²SCAN+rVV10 relaxation, 4 runs (12 atoms): from 6 s (108 k-points, 2 steps) to 19 s (48 k-points, 9 steps) on 16 vCPUs, summing to 41 s.", "r²SCAN+rVV10 single point with band energies, 2 runs (12 atoms, 60 k-points): 7 s (bands at 16 k-points) and 8 s (bands at 117 k-points) on 16 vCPUs.", "Together these used 28 vCPU-minutes."]}}